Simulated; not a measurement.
{"material": "Li5Sn2", "space_group": "R-3m (166)", "method": "Plane-wave PAW DFT in our DFT code, on a perfect, fully ordered crystal, which may really be disordered, or stable only at another pressure or temperature. The main method, r²SCAN, relaxed it at 0 K within its space group, and searched its primitive cell for a lower electronic or magnetic state. Its Fermi surface is in r²SCAN, PBEsol, LAK (the meta-GGA of Lebeda, Aschebrock and Kümmel), HSE06 and r²SCAN with spin–orbit coupling, all from that structure and any moments, with no further search. Spin–orbit coupling is left out unless it's named. The interpolated bands were cut into sheets at a row of energies, for a thermal mean at 295 K, and Chambers's formula was summed over the electrons' semiclassical orbits on them, without magnetic breakdown. Except in any section on phonons, the scattering isn't calculated. Every state is assumed to have either the same mean free path λ or the same relaxation time, whose size then cancels from the weak-field Hall coefficient.", "definitions": "The Hall tensor R is that of E = (R B) × J, and is negative for electrons. Its mean is a third of its trace. The Hall density is 1/|eR|, from that mean, and counts the carriers only for a single round pocket. ρλ is the resistivity times an equal path, and its mean is that of the mean conductivity. The Hall mobility is the size of the mean R over the mean resistivity, so in an anisotropic metal it mixes directions. It's left out where the anisotropy is extreme, or puts it above the mobility for every choice of axes. The ballistic conductance is per area of the named plane. x lies along a, y in the plane of a and b, and z at right angles to both.", "tests": "Our tests, as shares of a Hall tensor's largest component (or of 0.5e-10 m³/C, if that is more), for assumed scattering: in the main method, finer meshes and sheets moved about 4,000 metals' tensors at 0 K by a median 0.3%, about one in 100 by over 10%, and the worst by 56%. Our own sum over the triangles stands in for the orbits where the usual sheets failed, where ρλ differs over tenfold between directions, or where the tensors at 0 and 295 K lie very far apart. In PBEsol, VASP with BoltzTraP2 repeated 131 cells of up to 8 atoms within a median 2.5% for equal paths and 5% for equal times, though a tenth were over about 20% off, and the worst 73%. The finer settings moved the mean transverse magnetoresistance at 100 T nm by a median 0.3% of itself and up to 20%, where it's over 0.001%. HSE06's k-mesh is twice as coarse as the others', and neither it nor the phonons' meshes were tested.", "lab_check": "Our Hall coefficients missed their lab check, which was fixed beforehand for equal paths. In 15 nonmagnetic compounds at room temperature, two of them silicides and none an aluminide, the main method's differed from the measured ones by a median 59%, with one sign wrong, and 5 of 14 elements' signs were wrong too. For equal times the compounds' differed by 57%, with no sign wrong. With the phonons' own scattering they differed by 39%, with no sign wrong, in the 14 that gave a value. Most of the measurements are of films or were read off figures, and three doubtful ones were left out. Other studies of three of our worst misses, which we looked for only afterwards, differ from those used by up to tenfold and lie nearer to ours, so these figures may overstate our errors up to twofold.", "series": ["The Li–Sn system: Hall coefficients"], "with_the_phonons'_scattering": "Its phonons weren't calculated, so its stability is unchecked too.", "Hall_coefficient_at_295_K_for_assumed_scattering_1e-10_m3_C": {"r²SCAN": {"equal_mean_free_paths": {"field along a": 2.9, "field along c": 2.27, "mean": 2.69}, "equal_relaxation_times": {"field along a": 4.11, "field along c": 3.53, "mean": 3.92}}, "PBEsol": {"equal_mean_free_paths": {"field along a": 3.04, "field along c": 2.23, "mean": 2.77}, "equal_relaxation_times": {"field along a": 3.63, "field along c": 3.4, "mean": 3.55}}, "LAK": {"equal_mean_free_paths": {"field along a": 2.76, "field along c": 2.24, "mean": 2.59}, "equal_relaxation_times": {"field along a": 3.98, "field along c": 3.19, "mean": 3.72}}, "HSE06": {"equal_mean_free_paths": {"field along a": 3.93, "field along c": 2.39, "mean": 3.42}, "equal_relaxation_times": {"field along a": 4.21, "field along c": 3.5, "mean": 3.97}}, "r²SCAN with spin–orbit coupling": {"equal_mean_free_paths": {"field along a": 3.15, "field along c": 2.32, "mean": 2.87}, "equal_relaxation_times": {"field along a": 4.21, "field along c": 2.74, "mean": 3.72}}}, "its_mean_for_equal_paths": {"sign": "All 5 methods with a value have it positive, though they share that assumption.", "range_across_methods_1e-10_m3_C": 0.83, "as_percent_of_their_mean_size": 29.0}, "from_that_mean": {"r²SCAN": {"sign": "as of holes", "Hall_density_1e22_per_cm3": 2.32, "Hall_density_per_atom": 0.42, "Hall_mobility_for_each_nm_of_path_cm2_V_s": 1.08}, "PBEsol": {"sign": "as of holes", "Hall_density_1e22_per_cm3": 2.25, "Hall_density_per_atom": 0.407, "Hall_mobility_for_each_nm_of_path_cm2_V_s": 1.16}, "LAK": {"sign": "as of holes", "Hall_density_1e22_per_cm3": 2.41, "Hall_density_per_atom": 0.436, "Hall_mobility_for_each_nm_of_path_cm2_V_s": 1.05}, "HSE06": {"sign": "as of holes", "Hall_density_1e22_per_cm3": 1.83, "Hall_density_per_atom": 0.33, "Hall_mobility_for_each_nm_of_path_cm2_V_s": 1.35}, "r²SCAN with spin–orbit coupling": {"sign": "as of holes", "Hall_density_1e22_per_cm3": 2.17, "Hall_density_per_atom": 0.393, "Hall_mobility_for_each_nm_of_path_cm2_V_s": 1.14}}, "by_band_in_r²SCAN_for_equal_paths": {"about": "The bands near the Fermi level, upwards in energy, but for those with next to no part. Two that a screw axis sticks together on a face of the zone count as one.", "bands": [{"percent_of_the_conductivity": 26.5, "part_of_the_mean_Hall_coefficient_1e-10_m3_C": 1.2}, {"percent_of_the_conductivity": 73.5, "part_of_the_mean_Hall_coefficient_1e-10_m3_C": 1.49}]}, "magnetoresistance": {"about": "The rise of the resistivity in a field, in % and to no finer than 0.001, for equal paths. It depends only on the field times the path. A mean is over fields and currents along x, y and z. These values have no lab check.", "transverse_mean": {"r²SCAN": {"100 T nm": 0.57, "1000 T nm": 20.0}, "PBEsol": {"100 T nm": 0.74, "1000 T nm": 22.0}, "LAK": {"100 T nm": 0.64, "1000 T nm": 21.0}, "HSE06": {"100 T nm": 0.45, "1000 T nm": 18.0}, "r²SCAN with spin–orbit coupling": {"100 T nm": 0.48, "1000 T nm": 19.0}}, "longitudinal_mean": {"r²SCAN": {"100 T nm": 0.34, "1000 T nm": 15.0}, "PBEsol": {"100 T nm": 0.43, "1000 T nm": 15.0}, "LAK": {"100 T nm": 0.37, "1000 T nm": 15.0}, "HSE06": {"100 T nm": 0.34, "1000 T nm": 15.0}, "r²SCAN with spin–orbit coupling": {"100 T nm": 0.3, "1000 T nm": 14.0}}, "in_r²SCAN_at_100_T_nm": {"field along x": {"current along x": 0.3, "current along y": 0.38, "current along z": 0.81}, "field along y": {"current along x": 0.38, "current along y": 0.3, "current along z": 0.81}, "field along z": {"current along x": 0.53, "current along y": 0.53, "current along z": 0.42}}}, "Fermi_surface": {"r²SCAN": {"rho_lambda_1e-16_ohm_m2": {"along a": 23.6, "along c": 27.8, "mean": 24.9}, "mean_speed_1e5_m_s": 9.07, "ballistic_conductance_1e15_S_m2": {"(0001)": 0.289, "(10-10)": 0.315, "(11-20)": 0.309, "(10-11)": 0.317}}, "PBEsol": {"rho_lambda_1e-16_ohm_m2": {"along a": 23.7, "along c": 24.2, "mean": 23.9}, "mean_speed_1e5_m_s": 8.59, "ballistic_conductance_1e15_S_m2": {"(0001)": 0.316, "(10-10)": 0.317, "(11-20)": 0.311, "(10-11)": 0.322}}, "LAK": {"rho_lambda_1e-16_ohm_m2": {"along a": 23.6, "along c": 26.6, "mean": 24.5}, "mean_speed_1e5_m_s": 9.41, "ballistic_conductance_1e15_S_m2": {"(0001)": 0.299, "(10-10)": 0.317, "(11-20)": 0.31, "(10-11)": 0.319}}, "HSE06": {"rho_lambda_1e-16_ohm_m2": {"along a": 23.8, "along c": 29.0, "mean": 25.3}, "mean_speed_1e5_m_s": 9.99, "ballistic_conductance_1e15_S_m2": {"(0001)": 0.282, "(10-10)": 0.313, "(11-20)": 0.306, "(10-11)": 0.313}}, "r²SCAN with spin–orbit coupling": {"rho_lambda_1e-16_ohm_m2": {"along a": 23.9, "along c": 28.2, "mean": 25.2}, "mean_speed_1e5_m_s": 8.94, "ballistic_conductance_1e15_S_m2": {"(0001)": 0.286, "(10-10)": 0.311, "(11-20)": 0.305, "(10-11)": 0.313}}}, "at_0_K": {"Hall_coefficient_1e-10_m3_C": {"r²SCAN": {"equal_mean_free_paths": {"field along a": 2.65, "field along c": 2.26, "mean": 2.52}, "equal_relaxation_times": {"field along a": 4.13, "field along c": 3.61, "mean": 3.96}}}, "largest_change_of_a_component_with_finer_meshes_and_sheets_in_r²SCAN": {"equal_mean_free_paths": {"1e-10_m3_C": 0.006, "percent_of_the_largest_component": 0.2}, "equal_relaxation_times": {"1e-10_m3_C": 0.008, "percent_of_the_largest_component": 0.2}}}, "copper_calculated_likewise": {"Hall_coefficient_at_295_K_1e-10_m3_C": {"with_the_phonons'_scattering": {"r²SCAN": -0.399, "PBEsol": -0.389, "RPBE": -0.477}, "equal_mean_free_paths": {"r²SCAN": -0.357, "PBEsol": -0.358, "LAK": -0.35, "HSE06": -0.375}, "equal_relaxation_times": {"r²SCAN": -0.452, "PBEsol": -0.453, "LAK": -0.444, "HSE06": -0.472}}, "transverse_magnetoresistance_at_100_T_nm_percent": {"r²SCAN": 0.027, "PBEsol": 0.027, "LAK": 0.027, "HSE06": 0.028}}, "structure_in_r²SCAN": {"conventional_cell": {"lengths_A": [4.7147, 4.7147, 19.7], "angles_deg": [90.0, 90.0, 120.0]}, "primitive_vectors_A": [[2.3573, 1.361, 6.5667], [-2.3573, 1.361, 6.5667], [0.0, -2.722, 6.5667]], "fractional_sites": [["Li", 0.0, 0.0, 0.0], ["Li", 0.1456, 0.1456, 0.1456], ["Li", 0.8544, 0.8544, 0.8544], ["Li", 0.2866, 0.2866, 0.2866], ["Li", 0.7134, 0.7134, 0.7134], ["Sn", 0.4269, 0.4269, 0.4269], ["Sn", 0.5731, 0.5731, 0.5731]]}, "run_times": ["r²SCAN relaxation of the crystal, with a search for lower electronic states, in our DFT code (7 atoms): 97 s on 32 vCPUs (AMD EPYC 9755).", "r²SCAN Fermi sheets at 295 K, with their orbits in a magnetic field, in our DFT code (7 atoms): 81 s on 16 vCPUs (Intel Xeon).", "r²SCAN Fermi sheets at 0 K, with their orbits in a magnetic field, in our DFT code, 2 runs (7 atoms): 18 to 31 s each on 16 vCPUs (Intel Xeon).", "PBEsol Fermi sheets at 295 K, with their orbits in a magnetic field, in our DFT code (7 atoms): 49 s on 16 vCPUs (AMD EPYC).", "LAK Fermi sheets at 295 K, with their orbits in a magnetic field, in our DFT code (7 atoms): 70 s on 16 vCPUs (Intel Xeon).", "HSE06 Fermi sheets at 295 K, with their orbits in a magnetic field, in our DFT code (7 atoms): 100 s on 16 vCPUs (Intel Xeon).", "r²SCAN with spin–orbit coupling Fermi sheets at 295 K, with their orbits in a magnetic field, in our DFT code (7 atoms): 107 s on 16 vCPUs (Intel Xeon)."]}